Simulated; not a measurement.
{"formula": "PrAuPb", "space_group": "P6_3/mmc", "property": "band gap", "method": {"name": "HSE06, without phonons or spin–orbit coupling", "program": "our DFT code", "known_error": "In our tests HSE06 closed several narrow gaps, of up to 0.3 eV, and an optical one of 0.75 eV. A zero can also be false where the real crystal has a lower symmetry."}, "notes": ["The remaining notes are on the crystal's structure and ground state.", "A real form can lie above another if it is made at high pressure or temperature. DFT can also misrank two forms, as r²SCAN puts rutile above anatase, and hcp Co above bcc.", "Pr is calculated as trivalent, with its 4f electrons held in the core, so their moment and levels are left out. Its PAW file is pslibrary's, regenerated with an added f projector that was set by agreement with VASP.", "The ground state's values with spin–orbit coupling are our DFT code's without it, plus the changes that VASP finds in r²SCAN, since our DFT code can't add it with our PAW files that hold 4f electrons in the core."], "values": {"band_gap_eV": 0.0}, "structure": {"cell": {"a": 4.817, "c": 8.023}, "sites": [["Pr", "2a", 0, 0, 0], ["Au", "2c", "1/3", "2/3", 0.25], ["Pb", "2d", "1/3", "2/3", 0.75]], "relaxed_in": "r²SCAN", "starting_structure": "a calculated one from the Materials Project"}, "ground_state": {"method": "r²SCAN", "program": "our DFT code", "energy_above_hull_meV_per_atom": 133, "band_gap_eV": 0.0, "band_gap_with_spin_orbit_eV": 0.0, "magnetic_order_without_4f_moments": "none"}, "notes_on_the_results": {"notes": ["The remaining notes are on the crystal's structure and ground state.", "The crystal lies 133 meV per atom above another structure of this formula, one built by analogy with a form of GdAuPb, in space group F-43m."]}, "run_times": {"this_property": ["Our DFT code, HSE06 single point with band energies (6 atoms, 144 k-points, bands at 2 k-points): 65 s on 16 vCPUs (AMD EPYC)."]}}